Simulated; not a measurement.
{"formula": "CaAuSi", "space_group": "C2/m", "property": "Mössbauer parameters", "of": {"nucleus": "197Au"}, "method": {"name": "r²SCAN", "program": "dft", "known_error": "Those of linear gold(I) were 11 to 38% too small, and those of square-planar gold(III) up to 1.9 mm/s off, most of all where the measured one is near zero."}, "notes": ["Spin–orbit coupling is left out, which can move the gradients at and beside Au. In our tests it moved some heavy elements' by next to nothing, and Bi's in Bi₂Se₃ by over half.", "The line was fitted to shifts from −1.47 to +2.45 mm/s, so one outside that range may be further off."], "values": {"sites": {"Au": {"isomer_shift_mm_per_s": null, "quadrupole_splitting_mm_per_s": 2.48, "Vzz_1e21_V_per_m2": 23.2, "asymmetry": 0.21, "Vzz_axis": "along c"}}}, "structure": {"cell": {"a": 10.455, "b": 4.376, "c": 7.28, "beta": 133.07}, "sites": [["Ca", "4i", 0.0479, 0, 0.3116], ["Au", "4i", 0.3145, 0, 0.2593], ["Si", "4i", 0.3512, 0, 0.9057]], "relaxed_in": "r²SCAN", "starting_structure": "a calculated one from the Alexandria database"}, "ground_state": {"method": "r²SCAN", "program": "dft", "energy_above_hull_meV_per_atom": 45, "magnetic_order": "none"}, "notes_on_the_results": {"notes": ["The parameters are for atoms at rest. Velocities are for the γ ray of 77.3 keV. The splitting has the sign of eQVzz, for the ground level's tabulated quadrupole moment Q of +547 mb (Stone, IAEA, INDC(NDS)-0833, 2021).", "At Au the isomer shift comes out as +4.18 mm/s.", "By Löwdin's projections in the DFT code, Au's d orbitals hold 9.59 electrons, and dxy + dx²−y² − (dxz + dyz)/2 − dz² is −0.03, with z along the axis of Vzz. These counts move charge from anions to cations, so they compare only between sites with like neighbours, and to about 0.03 electron. A positive imbalance makes Vzz more positive, but uneven p orbitals, which aren't counted, often outweigh it.", "The isomer shift is against a source in Pt, from the density at the nucleus by a straight line that is fitted to the measured shifts of 12 sites. It misses those by nearly a fifth of their range, so the shift isn't given as a value.", "The remaining notes are on the crystal's structure and ground state.", "The crystal lies 45 meV per atom above another structure of this formula, one from OQMD in space group Imm2."]}, "run_times": {"this_property": ["r²SCAN single point with electric field gradients (6 atoms, 3,456 k-points): 2.4 min on 4 vCPUs (Intel Xeon).", "r²SCAN single point with electric field gradients on a coarser k-mesh as a check (6 atoms, 1,620 k-points): 42 s on 4 vCPUs (Intel Xeon).", "r²SCAN single point (6 atoms, 768 k-points): 37 s on 4 vCPUs (Intel Xeon).", "Together these used 15 vCPU-minutes."]}}